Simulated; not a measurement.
{"formula": "Fe2OF2", "space_group": "C2/c", "property": "relaxed structure and formation energy", "method": {"name": "r²SCAN+U (U = 2.5 eV on Fe)", "program": "dft", "known_error": "On oxides and halides with a U in our tests, it missed measured formation enthalpies by 0.03 eV per atom and volumes by 1% on average. Its competing phases and elements may have used any of our builds. Put on one zero, their energies agreed within 0.13 meV per atom in nine of ten, but about one magnetic run in fifty ended in another state."}, "notes": ["The hull is built from a list of measured and predicted phases of these elements, in the same method. Most of those were relaxed by a learned potential and then loosely by DFT, which in a few left the potential's cell as it was.", "The energies of the metals with a U, and of O₂, F₂ and Cl₂, each have a shift that is fitted to measured formation enthalpies.", "In our tests on fluorides of Cr and Co, the method favoured the metal's higher valence by about 0.2 eV per metal atom, which bears on the energy above the hull.", "A label such as Fe1 counts that element's sites, in the structure's order.", "The formation energy is relative to Fe's fitted energy, O₂'s fitted energy and F₂'s fitted energy.", "In our tests on five chlorides and bromides, the gap in r²SCAN with a U was up to 1.5 eV too narrow. We have tested no fluoride, whose gap may be several eV too narrow.", "r²SCAN+U can choose the wrong magnetic order, or give one to a crystal that really has none."], "caution": "Some of these results are doubtful; see the notes after them.", "values": {"formation_energy_eV_per_atom": -2.057, "energy_above_hull_meV_per_atom": 43, "band_gap_eV": 2.08, "gap_is_direct": false, "least_direct_gap_eV": 2.12, "density_g_per_cm3": 4.69, "volume_Å3_per_atom": 11.72, "magnetic_order": "antiferromagnetic", "kind_of_order_is_decided_in_this_method": true, "net_moment_μB_per_formula_unit": 0.0, "dimensions_of_bonding": 3, "is_polar": false, "nearest_neighbours_Å": {"Fe–O": 1.94, "Fe–F": 2.06}, "neighbours": {"Fe1": "2 O at 1.95 and 1.99 Å and 4 F at 2.13 to 2.43 Å [FeO₂F₄ octahedron, uneven bonds, angles 76 to 107°]", "Fe2 and Fe3": "2 O at 1.94 to 2.18 Å and 4 F at 2.06 to 2.45 Å [FeO₂F₄ octahedron, uneven bonds, angles 76 to 117°]", "O1 and O2": "4 Fe at 1.94 to 2.18 Å", "F1 and F2": "4 Fe at 2.06 to 2.43 Å", "F3": "4 Fe (3 at 2.12 to 2.16 and 1 at 2.45 Å)"}, "shortest_distances_of_other_pairs_Å": {"Fe–Fe": 2.9}, "lowest_mixture_of_other_formulas": [{"formula": "FeF2", "space_group": "P4_2/mnm", "share_of_atoms": 0.6, "formation_energy_eV_per_atom": -2.537, "structure_is_from": "the Materials Project"}, {"formula": "Fe3O4", "space_group": "Imma", "share_of_atoms": 0.35, "formation_energy_eV_per_atom": -1.65, "structure_is_from": "the Materials Project"}, {"formula": "Fe", "share_of_atoms": 0.05}], "energy_above_that_mixture_meV_per_atom": 43}, "structure": {"cell": {"a": 9.315, "b": 5.336, "c": 14.155, "beta": 91.74}, "sites": [["Fe", "8f", 0.0094, 0.0387, 0.3525], ["Fe", "8f", 0.1372, 0.4549, 0.6881], ["Fe", "8f", 0.1521, 0.4996, 0.4793], ["O", "4e", 0, 0.7841, 0.25], ["O", "8f", 0.0145, 0.3676, 0.0902], ["F", "8f", 0.1758, 0.1987, 0.2557], ["F", "8f", 0.1598, 0.1621, 0.5767], ["F", "8f", 0.1914, 0.1335, 0.9208]], "relaxed_in": "r²SCAN+U (U = 2.5 eV on Fe)", "before_relaxation": {"source": "a calculated one from the Materials Project", "space_group": "C2/c", "cell": {"a": 9.572, "b": 5.361, "c": 14.28, "beta": 90.02}, "sites": [["Fe", "8f", 0.0063, 0.0081, 0.3529], ["Fe", "8f", 0.1418, 0.4924, 0.688], ["Fe", "8f", 0.1484, 0.4975, 0.4779], ["O", "4e", 0, 0.7329, 0.25], ["O", "8f", 0.0149, 0.3367, 0.085], ["F", "8f", 0.1692, 0.1522, 0.2506], ["F", "8f", 0.1707, 0.1861, 0.5817], ["F", "8f", 0.1942, 0.143, 0.9175]]}}, "notes_on_the_results": {"notes": ["DFT reaches this structure both by itself and after a learned potential has taken the relaxation's first steps. No distortion of lower symmetry was looked for, except any that an order of spins or orbitals brings, so the crystal may be unstable against one.", "Through its 2 O and 4 F, each Fe shares a face with 1 Fe, edges with 3 Fe, and corners with 9 Fe (Fe–O/F–Fe 102 to 137°).", "No other structure of this formula was found to lie lower.", "The lowest calculated mixture of competing phases rests on the fitted energy of Fe, with which that metal's compounds are usually off by 0.1 eV for each of its atoms, and seldom by over 0.3. Alloys and other metal-rich compounds of Fe are left out in r²SCAN+U, and one of them might lower the mixture.", "Occupations of the d shells' natural orbitals, out of 1 for each spin, with U = 2.5 eV on Fe: Fe1, majority 1.00 × 4, 0.98 and minority 0.99, 0.14, 0.06, 0.05, 0.04; Fe2, majority 1.00 × 3, 0.99 × 2 and minority 0.98, 0.12, 0.07, 0.04, 0.03; Fe3, majority 1.00 × 4, 0.99 and minority 0.99, 0.12, 0.06, 0.05, 0.04.", "The electrons with a U may settle in several states, and this is the lowest that a search found in this cell.", "The band gap is indirect, from the zone-boundary point k = (0.5, 0.5, 0) to Γ. The least direct gap lies at Γ. Here k is in the reciprocal axes of the conventional cell."]}, "run_times": {"relaxation_and_ground_state": ["The learned potential PET-OMat, first guess at the structure, which DFT may not use (30 atoms): 14 s on 4 vCPUs (AMD EPYC).", "r²SCAN+U single point, 78 runs (spin-polarised): from 10 s (30 atoms, 24 k-points, light settings) to 70 s (30 atoms, 120 k-points) on 16 vCPUs, summing to 29 min.", "r²SCAN+U single point (30 atoms, 24 k-points, light settings): 16 s on 4 vCPUs (AMD EPYC).", "r²SCAN+U search for the lowest filling of the orbitals, 3 runs (30 atoms, 9 k-points, spin-polarised, light settings): 59 s to 11 min each on 4 vCPUs (Intel Xeon), summing to 23 min.", "r²SCAN+U relaxation, 5 runs (30 atoms, spin-polarised): from 23 s (16 k-points, 5 steps) to 3.1 min (30 k-points, 14 steps) on 16 vCPUs (AMD EPYC), summing to 7.3 min.", "r²SCAN+U single point with band energies, 2 runs (30 atoms, 120 k-points, spin-polarised): 42 s (bands at 21 k-points) and 78 s (bands at 132 k-points) on 16 vCPUs (AMD EPYC).", "Together these used 12 vCPU-hours."]}}